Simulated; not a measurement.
{"formula": "Ag2InGaTe4", "space_group": "I-4", "property": "piezoelectric response", "method": {"name": "r²SCAN+rVV10, from the Berry phases and stresses of strained cells, the Born charges and the vibrations at Γ, at 0 K, with the response to a field in r²SCAN", "program": "dft", "known_error": "In our tests of r²SCAN on three crystals like wurtzite, d₃₃ was 2 to 20% from the measured one, and a soft crystal's coefficients, or those whose electrons' and atoms' parts largely cancel, can be much further off."}, "notes": ["The coefficients are the independent ones of one domain, in Voigt's notation, with x along a and y in the plane of a and b. e is for a held strain, and d for a free crystal.", "The values leave out spin–orbit coupling.", "The remaining notes are on the crystal's structure and ground state.", "r²SCAN+rVV10 puts Cu's and Ag's filled d levels too high, so such a compound's gap is typically 0.6 to 1.1 eV too narrow, and can close.", "With spin–orbit coupling a gap in r²SCAN+rVV10 is usually too narrow, so it needn't be nearer the real one than the gap without."], "caution": "Some of these results are doubtful; see the notes after them.", "values": {"largest_longitudinal_e_C_per_m2": null, "largest_longitudinal_d_pC_per_N": null, "largest_shear_d_pC_per_N": null, "size_of_hydrostatic_d_pC_per_N": null, "largest_longitudinal_g_mV_m_per_N": null, "largest_thickness_coupling_k2_percent": null, "largest_shear_thickness_coupling_k2_percent": null, "largest_clamped_film_e31f_C_per_m2": null, "largest_harvesting_figure_GPa": null, "e_C_per_m2": null, "d_pC_per_N": null}, "structure": {"cell": {"a": 6.4, "c": 12.415}, "sites": [["Ag", "2a", 0, 0, 0], ["Ag", "2c", 0, 0.5, 0.25], ["In", "2b", 0, 0, 0.5], ["Ga", "2d", 0, 0.5, 0.75], ["Te", "8g", 0.2373, 0.2573, 0.8697]], "relaxed_in": "r²SCAN+rVV10", "starting_structure": "a calculated one from the Materials Project"}, "ground_state": {"method": "r²SCAN+rVV10", "program": "dft", "energy_above_hull_meV_per_atom": 2, "magnetic_order": "none"}, "notes_on_the_results": {"notes": ["The numbers that follow are only as calculated, and are too unsure to count as results. The response to a field didn't converge with the k-points. The DFT code puts the error of ε∞ at 1.5.", "Piezoelectric stress coefficients, with x along a and y in the plane of a and b: e₁₄ = −0.11, e₁₅ = −0.01, e₃₁ = −0.01 and e₃₆ = −0.01 C/m². Strain coefficients, for a free crystal, as calculated but too unsure to count: d₁₄ = −5.1, d₁₅ = −0.4, d₃₁ = −0.7 and d₃₆ = −0.3 pC/N.", "Elastic constants, with the atoms free and no field: C₁₁ = 60.2, C₁₂ = 40.0, C₁₃ = 41.1, C₃₃ = 58.1, C₄₄ = 20.9, C₆₆ = 21.4 and C₁₆ = −0.3 GPa.", "The longitudinal e is largest in size along (x, y, z) = (0.61, 0.54, 0.58), at −0.08 C/m². Of that, +0.65 comes from the electrons with the atoms held, and −0.73 from the atoms' shifts.", "A plate's most nearly longitudinal thickness vibration has a coupling k² of up to 0.1%, with the plate's normal along (x, y, z) = (0.63, 0.54, 0.56). Along it, the static permittivity with the cell held is 12.1, and the stiffness against stretching is 75 GPa. A shear thickness vibration's k² is up to 0.5%, with the normal along (x, y, z) = (0.73, 0.68, 0.00).", "In a film that its substrate holds in the plane, the transverse coefficient e₃₁,f, which is the charge on its faces for a stretch in the plane, is up to 0.11 C/m² in size, with the film's normal along (x, y, z) = (0.60, 0.47, 0.65). The harvesting figure e₃₁,f²/ε is up to 0.1 GPa, with the normal along (x, y, z) = (0.60, 0.47, 0.65), where the film's relative permittivity is 12.2.", "In size, the largest longitudinal d is 2.0 pC/N, along (x, y, z) = (0.63, 0.52, 0.58). The largest voltage coefficient g of a plate with electrodes on its faces, which is d over the free crystal's permittivity, both along its normal, is 18.9 mV m/N, along (x, y, z) = (0.63, 0.52, 0.57). The largest shear coefficient of any cut is 5.1 pC/N in size, with the field along (x, y, z) = (0.03, 1.00, 0.00), and the shear in the plane normal to the field. The crystal isn't polar, so an equal pressure on all sides gives no polarisation.", "The electrons' and the atoms' parts largely cancel, so e and the figures that follow from it are rough."]}, "run_times": {"this_property": ["r²SCAN+rVV10 finite-difference Γ-point phonons with their ground state (8 atoms, 144 k-points): 9.2 min on 16 vCPUs (AMD EPYC).", "r²SCAN DFPT permittivity and Born charges with their ground state (8 atoms, 144 k-points, 8×8×8 k-mesh for the field's response in a reduced basis): 4.0 min on 16 vCPUs (Intel Xeon).", "r²SCAN DFPT permittivity and Born charges with their ground state (8 atoms, 600 k-points, 2,112-point k-mesh for the field's response in a reduced basis): 7.8 min on 32 vCPUs (AMD EPYC).", "r²SCAN+rVV10 single point with Berry-phase polarisation (8 atoms, 7×7×7 k-mesh): 69 s on 4 vCPUs (AMD EPYC).", "r²SCAN+rVV10 single point with Berry-phase polarisation, 4 runs (8 atoms, 7×7×7 k-mesh): 61 s to 2.4 min each on 16 vCPUs, summing to 6.5 min.", "Together these used 9.5 vCPU-hours."]}}